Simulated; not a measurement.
{"formula": "MoC", "space_group": "P6_3/mmc", "property": "relaxed structure and ground state", "method": {"name": "PBE+D3", "program": "dft", "in_general": "The crystal is relaxed with density functional theory in a plane-wave PAW code, using PBE+D3, with spin. That is PBE, a GGA functional, with the D3(BJ) correction for dispersion forces. DFT starts from a learned potential's guess (PET-MAD or PET-OMat) where that lies near the starting structure, and from the starting structure too where the guess goes far. A few collinear magnetic orders are tried wherever a moment survives, and the relaxation keeps the starting symmetry unless such an order lowers it. All this is at 0 K, for perfectly ordered crystals, without zero-point energy, spin–orbit coupling or a Hubbard U."}, "structure": {"cell": {"a": 2.981, "c": 10.68}, "sites": [["Mo", "4f", "1/3", "2/3", 0.6203], ["C", "2a", 0, 0, 0], ["C", "2c", "1/3", "2/3", 0.25]], "relaxed_in": "PBE+D3", "starting_structure": "a calculated one from the Materials Project", "before_relaxation": {"space_group": "P6_3/mmc", "cell": {"a": 2.993, "c": 10.93}, "sites": [["Mo", "4f", "1/3", "2/3", 0.6212], ["C", "2a", 0, 0, 0], ["C", "2c", "1/3", "2/3", 0.25]]}}, "values": {"volume_Å3_per_atom": 10.27, "density_g_per_cm3": 8.72, "formation_energy_eV_per_atom": 0.051, "band_gap_eV": 0.0, "magnetic_order": "none"}, "notes_on_the_results": {"notes": ["Relaxed MoC: space group P6_3/mmc, 8 atoms in the primitive cell, 10.27 Å³ per atom, 8.72 g/cm³", "Neighbours: Mo has 6 C (3 at 2.15 and 3 at 2.21 Å) and 10 Mo (1 at 2.77, 6 at 2.98 and 3 at 3.09 Å) [MoC₆ octahedron, angles 85 to 94°]. C1 has 6 Mo at 2.15 Å. C2 has 6 Mo at 2.21 Å.", "DFT ends in this structure both from the starting structure and from a learned potential's guess.", "Formation energy: 0.051 eV per atom, from bcc Mo (space group Im-3m) and graphite (space group P6_3/mmc).", "Magnetism: no moments. No lower state came from starting with parallel spins.", "Band gap (PBE+D3): none, so it is a metal. The density of states at the Fermi level, averaged over about 0.1 eV, is 0.66 per eV per atom."]}, "run_times": {"this_calculation": ["The learned potential PET-MAD, first guess at the structure, which DFT may not use (8 atoms): 12 s on 4 vCPUs (AMD EPYC).", "PBE+D3 single point, 6 runs (8 atoms): from 3 s (192 k-points, spin-polarised) to 4 s (576 k-points, spin-polarised, light settings) on 4 vCPUs (AMD EPYC), summing to 21 s.", "PBE+D3 relaxation, 3 runs (8 atoms): from 4 s (243 k-points, 5 steps) to 8 s (1,445 k-points, 6 steps) on 4 vCPUs (AMD EPYC), summing to 19 s.", "PBE+D3 single point with band energies (8 atoms, 676 k-points, bands at 216 k-points): 6 s on 4 vCPUs (AMD EPYC).", "s-dftd3, D3 dispersion energies at several volumes (8 atoms): 1 s on 4 vCPUs (AMD EPYC).", "Together these used 3.9 vCPU-minutes."]}}